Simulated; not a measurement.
{"formula": "ScSb3S6", "space_group": "P2_1/m", "property": "refractive index and optical absorption", "method": {"name": "r²SCAN+rVV10 by independent particles, moved to HSE06's gap, without excitons, local fields, phonons or spin–orbit coupling", "program": "dft", "known_error": "In our tests on 54 crystals with direct gaps over 1.2 eV, it missed the refractive index measured below the gap by 3% on average, while Abbe numbers were about a quarter too high, and absorption near the edge was often only half the measured."}, "notes": ["Local fields would lower the index and the absorption most for light polarised perpendicular to its chains. If p, d or f levels of Sb form a band edge, spin–orbit coupling mixes them, which can brighten a weak or forbidden transition, though not one that parity forbids, and can shrink the spread between polarisations.", "The onsets share the error of HSE06's gap. In our tests on 150 semiconductors to which it gave 1 to 4 eV, HSE06 missed the measured gap by 0.3 eV on average, and was up to about 1 eV too narrow in ionic ones.", "Coordinates of k are in the reciprocal axes of the conventional cell.", "The remaining notes are on the crystal's structure and ground state.", "Without spin–orbit coupling, a narrow gap in r²SCAN+rVV10 of a compound of Sb, Te, Hg or Tl can be too wide as well as too narrow."], "caution": "Some of these results are doubtful; see the notes after them.", "structure": {"cell": {"a": 10.998, "b": 3.721, "c": 11.532, "beta": 97.74}, "sites": [["Sc", "2e", 0.1814, 0.25, 0.0227], ["Sb", "2e", 0.3367, 0.25, 0.4043], ["Sb", "2e", 0.5734, 0.25, 0.1648], ["Sb", "2e", 0.9869, 0.25, 0.7122], ["S", "2e", 0.1138, 0.25, 0.4342], ["S", "2e", 0.2728, 0.25, 0.7954], ["S", "2e", 0.6306, 0.25, 0.4496], ["S", "2e", 0.6298, 0.25, 0.9667], ["S", "2e", 0.7981, 0.25, 0.8036], ["S", "2e", 0.9544, 0.25, 0.1003]], "relaxed_in": "r²SCAN+rVV10", "starting_structure": "a calculated one from the Alexandria database"}, "values": {"refractive_index_at_long_wavelengths": 3.15, "electronic_permittivity": 9.89, "refractive_index_at_589_nm": 3.66, "refractive_index_at_589_nm_by_polarisation": {"at 31° from a": 3.46, "along b": 3.71, "at 39° from c": 3.8}, "birefringence_at_long_wavelengths": 0.237, "birefringence_at_589_nm": 0.335, "abbe_number": null, "onset_of_direct_absorption_at_1_per_μm_eV": 1.89, "onset_above_band_gap_eV": 0.49, "onset_of_direct_absorption_at_10_per_μm_eV": 2.53, "direct_absorption_at_589_nm_per_μm": 2.6, "efficiency_of_an_ideal_solar_cell_0.5_μm_thick_by_direct_absorption_percent": 23.2}, "ground_state": {"method": "r²SCAN+rVV10", "program": "dft", "energy_above_hull_meV_per_atom": 50, "magnetic_order": "none"}, "notes_on_the_results": {"notes": ["Every transition is moved up by 0.45 eV, which makes the least direct gap 1.41 eV, as in HSE06. That is also its band gap.", "The transition across r²SCAN+rVV10's least direct gap, at a point near k = (0.14, 0, 0.09), is weak: its Kane energy 2|p|²/m is 0.10 eV, as a mean over polarisations. The first transition at that point whose mean Kane energy is 1 eV or more lies 1.75 eV higher.", "Direct absorption that is under 1 per μm, but can still matter in a thick piece, begins at the least direct gap of 1.41 eV.", "Some polarisation reaches 1 per μm at 1.50 eV, and at 2.09 eV all of them do, a spread of 0.59 eV. The first polarisation lies at 30° from a and the last along b, 90° apart. In between, the strongest absorption falls back to 0.99 per μm, at 1.86 eV.", "Up to 8 eV, the mean ε₂, smoothed, has a peak of 17 at 4.2 eV.", "Light of 589 nm lies above the direct gap, so the index there is the real part of a complex one, which we haven't tested and which can change fast with the wavelength. The mean index rises by 0.4500 from 656 to 486 nm, for an Abbe number of 5.9, which doesn't count, since the crystal absorbs at or near those wavelengths.", "Sunlight (AM1.5G) offers 32.6 mA/cm² above the band gap of 1.41 eV, of which a film 500 nm thick on a mirror, with no reflection at its front, absorbs 22.9. With only the radiative loss of a perfect absorber with that gap, a film's efficiency would be 23.2%."]}, "run_times": {"this_property": ["HSE06 single point with band energies (20 atoms, 36 k-points, bands at 2 k-points): 31 s on 32 vCPUs (AMD EPYC).", "r²SCAN+rVV10 single point with independent-particle optics, 2 runs (20 atoms, 72 k-points): 25 s (1 k-point for the optics, 40 empty bands) and 4.3 min (97 empty bands) on 16 vCPUs (AMD EPYC).", "Together these used 92 vCPU-minutes."]}}